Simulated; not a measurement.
{"formula": "CN3SO2F3", "space_group": "P2_1/c", "property": "Bader charges", "method": {"name": "r²SCAN+rVV10, with Bader's analysis of the density", "program": "our DFT code", "known_error": "In our tests on over 100 crystals, our DFT code's and VASP's mean charges of an element differed by 0.01 e in the median, and by about 0.3 e at most, in perchlorates, where our DFT code's match a calculation with all the electrons."}, "notes": ["Sites are numbered by element in the order of the structure's list, and are given only where an element's atoms differ by 0.05 e or more.", "A Bader charge is not an oxidation state: in a salt it's usually smaller, and in an alloy it also counts how the atoms share the space.", "Our own script averages the atoms' charges, and gives any maximum of the density on a bond between two like atoms of a non-metal or metalloid to those atoms.", "The remaining notes are on the crystal's structure and ground state.", "In a crystal of molecules, the gap in r²SCAN+rVV10 was typically 35 to 45% narrower than by G₀W₀ in our tests."], "structure": {"cell": {"a": 5.077, "b": 16.397, "c": 6.743, "beta": 106.18}, "sites": [["C", "4e", 0.0933, 0.0809, 0.2298], ["N", "4e", 0.2968, 0.1982, 0.5204], ["N", "4e", 0.4145, 0.1608, 0.6823], ["N", "4e", 0.4639, 0.6323, 0.6698], ["S", "4e", 0.009, 0.6582, 0.1024], ["O", "4e", 0.1224, 0.6129, 0.9648], ["O", "4e", 0.1533, 0.721, 0.2346], ["F", "4e", 0.1145, 0.5295, 0.3378], ["F", "4e", 0.1509, 0.1174, 0.072], ["F", "4e", 0.3122, 0.0404, 0.3394]], "relaxed_in": "r²SCAN+rVV10", "starting_structure": "a measured one from the Crystallography Open Database"}, "values": {"mean_charges_e": {"C": 1.92, "N": -0.14, "S": 3.14, "O": -1.33, "F": -0.66}, "charges_of_unlike_sites_e": {"N1": -0.53, "N2": -0.13, "N3": 0.25}, "mean_basin_volumes_Å3": {"C": 3.2, "N": 13.9, "S": 5.8, "O": 18.4, "F": 15.1}}, "ground_state": {"method": "r²SCAN+rVV10", "program": "our DFT code", "energy_above_hull_meV_per_atom": 380, "magnetic_order": "none"}, "notes_on_the_results": {"notes": ["The remaining notes are on the crystal's structure and ground state.", "Its volume ends 7% smaller than in the measured structure from which it began. The calculation leaves out thermal and zero-point expansion."]}, "run_times": {"this_property": ["Our DFT code, r²SCAN+rVV10 single point with Bader charges (40 atoms, 80 k-points): 40 s on 16 vCPUs (AMD EPYC)."]}}